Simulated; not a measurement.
{"step": "Br2* → 2 Br*", "face": "Al₃Ti(110)", "about": "Part of a network of reactions for the thermal atomic layer deposition of Al3Ti on itself. The slab was cut from the crystal at rev-vdW-DF2's lattice (a = 3.833, c = 8.610 Å), and is 8.1 Å thick, with its lowest 57% of atoms held and Al outermost. In rev-vdW-DF2 it had the lowest surface energy of 23 endings of 9 low-index faces that aren't polar, each in its smallest cell, at chemical potentials midway between those of the film's equilibria with its two neighbouring solids. In rev-vdW-DF2's tests of this slab with Cl, CO and an adatom, a finer k-mesh than the energies' moved an energy of adsorption by up to 0.03 eV (1.9%), a wider cell (where the site was the same) by 0.007 eV (0.5%), and more held layers by 0.07 eV (4.5%), where the percentages are of those energies' mean size.", "method": "Plane-wave PAW DFT in our DFT code. rev-vdW-DF2 made the structures and vibrations, from starts that learned potentials proposed, and r²SCAN+rVV10, optB88-vdW and RPBE are single points on those structures. optB88-vdW is close kin to rev-vdW-DF2, so their agreement shows little, and RPBE has no dispersion, so it binds large fragments too weakly. A star marks what is adsorbed. Each fragment is alone in its cell on a clean face, where a film that grows is crowded and rough. Energies are electronic, with no zero-point energy unless they say so. The slab is Al66Ti18, with its lowest 48 atoms held, in a cell of 1.40 nm² by 25 Å, with a dipole correction. Its k-mesh is 2×2 shifted for structures and 3×3 shifted for energies, which are extrapolated from a Gaussian smearing of 0.2 eV. Each energy had a search for lower electronic states. rev-vdW-DF2's also tested for a magnet, and the other methods have spin only where it found one. Wavenumbers are with the slab held still, so by the reduced mass the stretch of a bond to one of its atoms is too low, by up to about half where that atom is much the lighter. Reactants and products are each at their lowest found, and apart, from runs that aren't among those timed here. Free molecules and solids were relaxed in rev-vdW-DF2 too, in cells and meshes of their own, and each method has one cutoff for them and the slab. Atoms count as bonded within 1.22 times the sum of their covalent radii plus 0.1 Å, and hollows of different stacking aren't told apart.", "search": "The learned potential PET-MAD began 18 scans and 40 guesses with the bonds half made, and refined the lowest, which it also tried at 24 other places. Another learned potential climbed from 32 copies of the lowest tops. DFT tried 1 of the lowest paths, and a lower one may exist. Moves between sites and conformers are taken to be faster than the step. One calculator jumped between all these structures, which is the likely cause of any warning on its trajectory's energy.", "known_errors": ["Against 15 barriers of small molecules on Ru, Rh, Ir and NiAl, derived from measurements (three are those of functionals that match molecular beams, one of them RPBE), the mean absolute error was 0.41 eV (46% of the mean size) in rev-vdW-DF2, 0.50 (55%) in r²SCAN+rVV10, 0.35 (39%) in optB88-vdW and 0.16 (18%) in RPBE. On average rev-vdW-DF2 put the 7 from the gas 0.56 eV (77%) too low, the 5 splittings on the surface 0.29 eV (31%) too low and the 3 recombinations 0.28 eV (22%) too high. In rev-vdW-DF2, 29 differences between them of over 0.2 eV (0.87 on average) were 58% off, and 86% had the right sign. So rev-vdW-DF2 missed our pass mark (0.2 eV and 25%, with differences under 50% off and 85% right in sign). RPBE met it. Trends between faces are barely tested. No measured case had a halogen, a precursor or a large ligand, or was on Mo or a silicide.", "A random 162 steps were searched again on PET-MAD alone, about three times as hard and from another seed. In rev-vdW-DF2 its top was over 0.1 eV lower (about 14% of a typical barrier) in 24, and that much higher in 11. Only 10 of the lower ones were converged saddles that lead to the products, and those were at most 0.5 eV lower.", "As a test of the program alone, VASP made r²SCAN+rVV10 single points on the same structures for 1099 steps of smaller fragments without spin. Its barriers differed from our DFT code's by a mean 0.004 eV (0.6% of their mean size), and by at most 0.03."], "outcome": "On the lowest proposed path DFT found no saddle, and its start relaxed straight to the products. The top is no stationary point: DFT relaxed it with its reacting coordinates held where PET-MAD's path was highest, and with springs on any other bond within the adsorbate that was about to part.", "top_above_the_free_molecule_eV": {"rev-vdW-DF2": -1.79, "r²SCAN+rVV10": -1.84, "optB88-vdW": -1.87, "RPBE": -1.36, "range": "0.51 eV, 30% of their mean size (0.08 eV without RPBE)", "signs": "agree"}, "rates": {"about": "By transition-state theory, at kT/h over the highest in free energy of the top and the two sides, with no tunnelling, diffusion or count of equivalent paths. Where two fragments meet, a constant is per site, and is to be multiplied by both coverages. The adsorbate's atoms vibrate harmonically on a rigid slab, with imaginary modes and those under 50 cm⁻¹ raised to that, which understates the entropy of what is loosely bound.", "°C": [200, 300, 400], "backward": {"rev-vdW-DF2_zero_point_change_to_the_top_eV": 0.0, "rev-vdW-DF2_prefactor_over_the_top_at_300_°C_per_s": "1.8e+12", "log10_rate_constant_per_s": {"rev-vdW-DF2": [-10.8, -6.7, -3.9], "r²SCAN+rVV10": [-13.1, -8.7, -5.6], "optB88-vdW": [-10.8, -6.7, -3.9], "RPBE": [-9.8, -5.9, -3.2], "range": [3.3, 2.8, 2.4], "range_without_RPBE": [2.3, 2.0, 1.7]}}}, "in_rev-vdW-DF2": {"apart": {"Br*": "Br to 2 Al"}, "along_the_path": {"top": {"eV_against_the_top_on_the_structures_mesh": 0.0, "parting_Br1–Br2_Å": 2.9, "bonded": "Br to 2 Al"}, "after": {"eV_against_the_top_on_the_structures_mesh": -2.19, "parting_Br1–Br2_Å": 4.99, "bonded": "Br to 2 Al (×2)"}}, "at_the_top": {"bonds_to_the_slab_Å": {"Br2–Al(s)": [2.48, 2.52]}, "bader_charge_e": -1.21, "bader_charges_e": {"Br1": -0.47, "Br2": -0.74}, "work_function_eV": {"clean": 4.3, "with_it": 5.86}, "largest_move_of_a_slab_atom_Å": 0.13, "wavenumbers_cm-1": "9i 3 50 77 102 153", "structure_Å": "Br1 0.00 0.00 4.57; Br2 -0.76 -0.44 1.81; Al(s) -2.25 -1.37 0.00; Al(s) 0.67 -1.37 0.00"}}, "notes": ["Br2* has no energy, as it relaxed to 2 Br*.", "No barrier was sought between the gas and its adsorbed state."], "run_times": ["a search for a fragment's poses with the learned potential PET-MAD (86 atoms): 338 s on 16 vCPUs (Intel Xeon).", "a search for a step's saddles with the learned potential PET-MAD (86 atoms): 1,269 s on 16 vCPUs (AMD EPYC).", "rev-vdW-DF2 search for a saddle and its ends in our DFT code, with the learned potential PET-MAD choosing the steps (86 atoms): 235 s on 16 vCPUs (AMD EPYC).", "rev-vdW-DF2 relaxation of a slab in our DFT code (84 atoms): 22 s on 16 vCPUs (AMD EPYC).", "rev-vdW-DF2 single point on a slab in our DFT code, with a search for lower electronic states, 3 runs (84 to 86 atoms): 16 to 570 s each on 16 vCPUs (AMD EPYC, Intel Xeon).", "r²SCAN+rVV10 single point on a slab in our DFT code, with a search for lower electronic states, 2 runs (84 to 86 atoms): 87 to 117 s each on 16 vCPUs (AMD EPYC).", "optB88-vdW single point on a slab in our DFT code, with a search for lower electronic states, 2 runs (84 to 86 atoms): 23 to 33 s each on 16 vCPUs (AMD EPYC).", "RPBE single point on a slab in our DFT code, with a search for lower electronic states, 2 runs (84 to 86 atoms): 21 to 48 s each on 16 vCPUs (AMD EPYC).", "searches for saddles and their ends with a learned potential, and not DFT (86 atoms): 94 s on one shared H100.", "rev-vdW-DF2 force constants of an adsorbate by finite differences in our DFT code (86 atoms): 173 s on 16 vCPUs (Intel Xeon)."]}